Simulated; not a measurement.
{"formula": "K2CrVN4", "space_group": "I-4", "property": "relaxed structure and formation energy", "method": {"name": "r²SCAN", "program": "dft", "known_error": "On magnetic metals in our tests, it missed measured formation enthalpies by 0.08 eV per atom and volumes by 2% on average. Its competing phases and elements may have used any of our builds. Put on one zero, their energies agreed within 0.13 meV per atom in nine of ten, but about one magnetic run in fifty ended in another state."}, "notes": ["A learned potential took the relaxation's first steps, and DFT finished it. No distortion of lower symmetry was looked for, except any that an order of spins or orbitals brings, so the crystal may be unstable against one.", "The hull is built from a list of measured and predicted phases of these elements, in the same method. Most of those were relaxed by a learned potential and then loosely by DFT, which in a few left the potential's cell as it was.", "In our tests the cohesive energies of 22 transition metals missed by 0.4 eV per atom on average, and a compound carries its elements' errors in proportion.", "The states at the Fermi level are averaged over about 0.1 eV.", "A label such as K1 counts that element's sites, in the structure's order.", "Our list of phases has no other structure of this formula, so none was compared.", "r²SCAN can give a metal moments that are too large, or that the real one lacks, and can choose the wrong order."], "caution": "Some of these results are doubtful; see the notes after them.", "values": {"formation_energy_eV_per_atom": -0.734, "energy_above_hull_meV_per_atom": 21, "cohesive_energy_eV_per_atom": 4.36, "band_gap_eV": 0.0, "states_at_fermi_level_per_eV_per_atom": 0.21, "unenhanced_sommerfeld_coefficient_mJ_per_K2_per_mol_of_atoms": 0.49, "density_g_per_cm3": 3.12, "volume_Å3_per_atom": 15.79, "magnetic_order": "ferromagnetic", "kind_of_order_is_decided_in_this_method": true, "net_moment_μB_per_formula_unit": 1.0, "dimensions_of_bonding": 3, "is_polar": false, "nearest_neighbours_Å": {"Cr–N": 1.75, "V–N": 1.8, "K–N": 2.94}, "neighbours": {"K1": "8 N (4 at 2.95 and 4 at 3.35 Å) [4 more N at 3.65 Å]", "K2": "8 N (4 at 2.94 and 4 at 3.35 Å) [4 more N at 3.64 Å]", "Cr": "4 N at 1.75 Å [CrN₄ tetrahedron]", "V": "4 N at 1.80 Å [VN₄ tetrahedron]", "N": "1 Cr at 1.75 Å, 1 V at 1.80 Å (Cr–N–V 153°) and 4 K (1 at 2.94, 1 at 2.95 and 2 at 3.35 Å)"}, "shortest_distances_of_other_pairs_Å": {"K–K": 3.45, "K–Cr": 3.45, "K–V": 3.45, "Cr–V": 3.45}, "lowest_mixture_of_other_formulas": [{"formula": "KCrN2", "space_group": "Pnma", "share_of_atoms": 0.5, "formation_energy_eV_per_atom": -0.561, "structure_is_by_analogy": true}, {"formula": "KVN2", "space_group": "Pbca", "share_of_atoms": 0.5, "formation_energy_eV_per_atom": -0.948, "structure_is_from": "the Materials Project"}], "energy_above_that_mixture_meV_per_atom": 21}, "structure": {"cell": {"a": 5.601, "c": 8.053}, "sites": [["K", "2a", 0, 0, 0], ["K", "2c", 0, 0.5, 0.25], ["Cr", "2b", 0, 0, 0.5], ["V", "2d", 0, 0.5, 0.75], ["N", "8g", 0.074, 0.246, 0.6238]], "relaxed_in": "r²SCAN", "before_relaxation": {"source": "a calculated one from the Open Quantum Materials Database", "space_group": "I-4", "cell": {"a": 5.606, "c": 7.988}, "sites": [["K", "2a", 0, 0, 0], ["K", "2c", 0, 0.5, 0.25], ["Cr", "2b", 0, 0, 0.5], ["V", "2d", 0, 0.5, 0.75], ["N", "8g", 0.0841, 0.2454, 0.624]]}}, "notes_on_the_results": {"notes": ["Through its 4 N, Cr shares corners with 4 V. Through its 4 N, V shares corners with 4 Cr. That count leaves out K.", "The formation energy is relative to bcc K, antiferromagnetic bcc Cr, bcc V and N₂ molecules.", "The Cr and V ions lie on a symmetry axis and, by a rough count from the net moment, may have their d level partly filled, and no run started from a Jahn–Teller distortion that alternates from ion to ion. So r²SCAN could have missed a gap that needs such a distortion, or an order of the orbitals or charges.", "It has no gap, as the valence and conduction bands overlap, by at least 0.58 eV.", "Without a U, r²SCAN may turn an insulating nitride with moments into a metal: in our tests HSE06 opened a gap of over 0.3 eV in 12 of 40 such metals."]}, "run_times": {"relaxation_and_ground_state": ["The learned potential PET-OMat, first guess at the structure, which DFT may not use (8 atoms): 7 s on 4 vCPUs (AMD EPYC).", "r²SCAN single point, 10 runs: from 12 s (8 atoms, 4×4×4 k-mesh, spin-polarised) to 44 s (8 atoms, 432 k-points, spin-polarised, light settings) on 4 vCPUs (Intel Xeon), summing to 4.9 min.", "r²SCAN single point, 12 runs (spin-polarised): from 15 s (16 atoms, 108 k-points, light settings) to 1.8 min (32 atoms, 108 k-points, light settings) on 16 vCPUs (Intel Xeon), summing to 9.2 min.", "r²SCAN relaxation, 5 runs (spin-polarised): from 15 s (8 atoms, 300 k-points, 6 steps) to 7.4 min (16 atoms, 168 k-points, 20 steps) on 16 vCPUs (Intel Xeon), summing to 12 min.", "r²SCAN single point with band energies, 6 runs (8 atoms, 9×9×9 k-mesh, spin-polarised): from 15 s (bands at 12 k-points) to 37 s (bands at 787 k-points) on 16 vCPUs (Intel Xeon), summing to 2.3 min.", "Together these used 6.7 vCPU-hours."]}}